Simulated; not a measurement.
{"formula": "Ga(IO3)3", "space_group": "P6_3", "property": "phonon spectrum", "method": {"name": "harmonic phonons by finite displacements in r²SCAN", "program": "The DFT code for the forces and phonopy 4.13 for the interpolation, with our own scripts for the force constants and sums", "known_error": "In our tests of r²SCAN on insulators without moments, the highest optical frequency at Γ, without any longitudinal shift, was typically 1.3% from the measured one (91 crystals) and the entropy at 298 K 1.2% (62), with nine in ten within about 6 and 4%, but one soft polar mode was 30% too low."}, "notes": ["The force constants are from frozen waves at 4 distinct wavevectors, on a superlattice that is at least 10 Å across.", "The LO–TO splitting is from Born charges and ε∞ found by perturbation theory with r²SCAN.", "The optical frequencies at Γ are without the shift of the longitudinal modes.", "The sums over the modes are given whether or not the crystal survives to each temperature, and leave out anharmonicity and thermal expansion.", "An instability between the calculated wavevectors could be missed, as could a weak one to a uniform strain.", "The Debye temperature is that of a Debye spectrum with the same mean frequency, and can lie far from the usual one, which rests on the sound waves.", "The dispersion's lines are in the reciprocal axes of the conventional cell, and run from Γ up to the wave that doubles the primitive cell. A point with * is interpolated, which is least sure for the lowest branches, and can make a real mode imaginary. At ζ = 0 the longitudinal modes have their shift for that direction.", "The values leave out spin–orbit coupling.", "The remaining notes are on the crystal's structure and ground state.", "The gap in r²SCAN is typically 20 to 30% too narrow, by our tests."], "structure": {"cell": {"a": 9.128, "c": 5.308}, "sites": [["Ga", "2b", "1/3", "2/3", 0], ["I", "6c", 0.0226, 0.3364, 0.642], ["O", "6c", 0.0482, 0.2207, 0.8928], ["O", "6c", 0.127, 0.5498, 0.7894], ["O", "6c", 0.1915, 0.7128, 0.2283]], "relaxed_in": "r²SCAN", "starting_structure": "a measured one from the Crystallography Open Database"}, "values": {"has_imaginary_modes": false, "highest_frequency_cm-1": 843, "optical_frequencies_at_gamma_cm-1": [70, 70, 73, 73, 81, 81, 90, 90, 104, 118, 124, 124, 126, 126, 137, 153, 165, 167, 167, 168, 168, 201, 201, 202, 202, 212, 214, 219, 219, 228, 228, 235, 240, 256, 256, 259, 259, 261, 272, 313, 327, 327, 344, 352, 352, 394, 404, 404, 404, 404, 408, 463, 467, 467, 471, 471, 486, 666, 666, 694, 694, 710, 724, 731, 731, 746, 746, 801, 811, 811, 822, 825, 830, 830, 833], "highest_longitudinal_frequency_at_gamma_cm-1": 843, "frequencies_at_zone_boundary_cm-1": {"M": [36, 40, 46, 55, 71, 73, 78, 84, 84, 88, 96, 102, 109, 116, 118, 121, 126, 139, 140, 149, 160, 168, 174, 177, 191, 198, 199, 204, 211, 215, 224, 231, 231, 234, 241, 246, 251, 257, 260, 268, 275, 283, 315, 324, 337, 338, 348, 354, 399, 404, 407, 408, 411, 413, 462, 467, 469, 479, 481, 485, 665, 667, 682, 693, 725, 728, 730, 739, 754, 782, 806, 814, 815, 823, 824, 834, 836, 837], "L": [49, 49, 60, 60, 71, 71, 75, 75, 84, 84, 96, 96, 113, 113, 123, 123, 138, 138, 144, 144, 172, 172, 175, 175, 192, 192, 204, 204, 212, 212, 227, 227, 236, 236, 241, 241, 249, 249, 259, 259, 276, 276, 320, 320, 338, 338, 353, 353, 400, 400, 408, 408, 411, 411, 462, 462, 468, 468, 486, 486, 675, 675, 688, 688, 722, 722, 732, 732, 742, 742, 804, 804, 811, 811, 833, 833, 836, 836], "A": [54, 54, 66, 66, 76, 76, 80, 80, 86, 86, 88, 88, 119, 119, 126, 126, 128, 128, 152, 152, 165, 165, 168, 168, 189, 189, 208, 208, 210, 210, 223, 223, 234, 234, 237, 237, 246, 246, 276, 276, 279, 279, 316, 316, 346, 346, 351, 351, 401, 401, 404, 404, 410, 410, 456, 456, 469, 469, 494, 494, 670, 670, 678, 678, 725, 725, 737, 737, 747, 747, 806, 806, 809, 809, 832, 832, 836, 836]}, "dispersion_cm-1": {"(ζ, 0, 0)": {"ζ = 0": [0, 0, 0, 70, 71, 73, 73, 81, 81, 90, 90, 104, 118, 124, 125, 126, 126, 137, 153, 165, 167, 167, 168, 171, 201, 201, 202, 203, 212, 214, 219, 219, 228, 235, 239, 240, 256, 256, 259, 261, 272, 289, 313, 327, 335, 344, 352, 352, 394, 403, 403, 405, 408, 418, 463, 467, 467, 471, 486, 486, 666, 666, 694, 710, 724, 724, 731, 731, 746, 785, 801, 811, 822, 825, 830, 830, 833, 835], "ζ = 1/4*": [23, 26, 41, 58, 63, 70, 78, 82, 87, 92, 96, 103, 114, 117, 121, 123, 128, 136, 144, 156, 163, 169, 172, 175, 194, 198, 201, 203, 212, 217, 222, 225, 228, 234, 236, 247, 255, 255, 262, 266, 268, 287, 313, 326, 336, 341, 350, 353, 397, 404, 405, 406, 409, 417, 463, 467, 468, 475, 484, 485, 665, 666, 693, 695, 724, 728, 730, 737, 750, 784, 803, 813, 818, 825, 826, 833, 835, 836], "ζ = 1/2": [36, 40, 46, 55, 71, 73, 78, 84, 84, 88, 96, 102, 109, 116, 118, 121, 126, 139, 140, 149, 160, 168, 174, 177, 191, 198, 199, 204, 211, 215, 224, 231, 231, 234, 241, 246, 251, 257, 260, 268, 275, 283, 315, 324, 337, 338, 348, 354, 399, 404, 407, 408, 411, 413, 462, 467, 469, 479, 481, 485, 665, 667, 682, 693, 725, 728, 730, 739, 754, 782, 806, 814, 815, 823, 824, 834, 836, 837]}, "(ζ, ζ, 0)": {"ζ = 0": [0, 0, 0, 70, 71, 73, 73, 81, 81, 90, 90, 104, 118, 124, 125, 126, 126, 137, 153, 165, 167, 167, 168, 171, 201, 201, 202, 203, 212, 214, 219, 219, 228, 235, 239, 240, 256, 256, 259, 261, 272, 289, 313, 327, 335, 344, 352, 352, 394, 403, 403, 405, 408, 418, 463, 467, 467, 471, 486, 486, 666, 666, 694, 710, 724, 724, 731, 731, 746, 785, 801, 811, 822, 825, 830, 830, 833, 835], "ζ = 1/3*": [39, 50, 50, 58, 58, 59, 84, 84, 84, 94, 94, 104, 112, 120, 120, 123, 125, 125, 144, 144, 165, 165, 170, 181, 191, 191, 200, 205, 213, 221, 221, 228, 228, 236, 243, 243, 253, 257, 257, 277, 277, 277, 316, 328, 328, 345, 345, 354, 404, 404, 405, 408, 408, 413, 463, 469, 469, 480, 480, 483, 661, 675, 675, 692, 726, 729, 729, 746, 746, 782, 808, 808, 820, 820, 824, 836, 836, 837], "ζ = 1/2": [36, 40, 46, 55, 71, 73, 78, 84, 84, 88, 96, 102, 109, 116, 118, 121, 126, 139, 140, 149, 160, 168, 174, 177, 191, 198, 199, 204, 211, 215, 224, 231, 231, 234, 241, 246, 251, 257, 260, 268, 275, 283, 315, 324, 337, 338, 348, 354, 399, 404, 407, 408, 411, 413, 462, 467, 469, 479, 481, 485, 665, 667, 682, 693, 725, 728, 730, 739, 754, 782, 806, 814, 815, 823, 824, 834, 836, 837]}, "(0, 0, ζ)": {"ζ = 0": [0, 0, 0, 70, 70, 73, 73, 81, 81, 90, 90, 104, 118, 124, 124, 126, 126, 139, 153, 165, 167, 167, 168, 168, 201, 201, 202, 202, 213, 214, 219, 219, 228, 228, 235, 244, 256, 256, 259, 259, 261, 272, 327, 327, 344, 352, 352, 356, 394, 403, 403, 405, 405, 408, 467, 467, 471, 471, 486, 505, 666, 666, 694, 694, 724, 729, 731, 731, 746, 746, 810, 811, 811, 822, 830, 830, 833, 843], "ζ = 1/4*": [33, 35, 50, 64, 73, 74, 74, 79, 79, 96, 97, 103, 106, 118, 123, 124, 130, 144, 145, 159, 163, 167, 170, 170, 190, 197, 204, 210, 212, 212, 221, 225, 228, 233, 235, 239, 240, 253, 267, 270, 276, 276, 314, 336, 337, 347, 354, 354, 396, 402, 404, 406, 407, 409, 457, 466, 468, 472, 488, 502, 663, 670, 685, 690, 726, 730, 731, 733, 739, 753, 802, 807, 815, 821, 826, 834, 834, 840], "ζ = 1/2": [54, 54, 66, 66, 76, 76, 80, 80, 86, 86, 88, 88, 119, 119, 126, 126, 128, 128, 152, 152, 165, 165, 168, 168, 189, 189, 208, 208, 210, 210, 223, 223, 234, 234, 237, 237, 246, 246, 276, 276, 279, 279, 316, 316, 346, 346, 351, 351, 401, 401, 404, 404, 410, 410, 456, 456, 469, 469, 494, 494, 670, 670, 678, 678, 725, 725, 737, 737, 747, 747, 806, 806, 809, 809, 832, 832, 836, 836]}}, "density_of_states": {"bin_width_cm-1": 50, "percent_of_modes": [2, 12, 11, 8, 14, 7, 6, 3, 6, 8, 0, 0, 0, 5, 7, 1, 10]}, "mean_frequency_cm-1": 356, "mean_frequency_by_element_cm-1": {"Ga": 222, "I": 194, "O": 425}, "debye_temperature_of_the_mean_frequency_K": 684, "widest_gap_cm-1": 156, "branch_groups": [{"branches": 42, "range_cm-1": [0, 289], "kinetic_energy_percent": {"O": 52, "I": 36, "Ga": 12}}, {"branches": 6, "range_cm-1": [311, 356], "kinetic_energy_percent": {"O": 87}}, {"branches": 6, "range_cm-1": [394, 418], "kinetic_energy_percent": {"O": 91}}, {"branches": 6, "range_cm-1": [455, 505], "kinetic_energy_percent": {"O": 87}}, {"branches": 4, "range_cm-1": [661, 710], "kinetic_energy_percent": {"O": 91}}, {"branches": 6, "range_cm-1": [720, 785], "kinetic_energy_percent": {"O": 91}}, {"branches": 8, "range_cm-1": [801, 843], "kinetic_energy_percent": {"O": 90}}], "zero_point_energy_meV_per_atom": 66.3, "vibrational_free_energy_meV_per_atom": {"50 K": 66, "100 K": 63, "200 K": 52, "298 K": 32, "600 K": -63, "1000 K": -244}, "vibrational_entropy_J_per_K_mol_atoms": {"50 K": 2.3, "100 K": 6.9, "200 K": 15.5, "298 K": 22.4, "600 K": 37.3, "1000 K": 49.3}, "isochoric_heat_capacity_J_per_K_mol_atoms": {"50 K": 4.2, "100 K": 9.3, "200 K": 15.6, "298 K": 19.0, "600 K": 22.9, "1000 K": 24.2}, "isochoric_specific_heat_at_298_K_J_per_g_K": 0.415, "mean_on_site_force_constant_N_per_m": {"Ga": 253, "I": 590, "O": 228}, "rms_displacement_along_one_axis_at_298_K_Å": {"Ga": 0.089, "I": 0.093, "O": 0.117}, "rms_displacement_along_one_axis_at_0_K_Å": {"Ga": 0.04, "I": 0.036, "O": 0.063}, "rms_displacement_by_axis_at_298_K_Å": {"Ga": {"c": 0.097, "perpendicular to c": 0.085}, "I": {"c": 0.097, "perpendicular to c": 0.092}, "O": {"c": 0.125, "perpendicular to c": 0.113}}}, "ground_state": {"method": "r²SCAN", "program": "dft", "energy_above_hull_meV_per_atom": 0, "magnetic_order": "none"}, "notes_on_the_results": {"notes": ["The zone's boundary is listed only where a wave doubles the cell. The softest mode there has 63% of its kinetic energy on I, 23% on O and 13% on Ga, and moves the atoms mostly perpendicular to c."]}, "run_times": {"this_property": ["r²SCAN single point, 55 runs: from 33 s (26 atoms, 72 k-points) to 8.7 min (52 atoms, 36 k-points) on 4 vCPUs, summing to 1.9 h.", "r²SCAN single point, 57 runs: from 10 s (26 atoms, 72 k-points) to 74 s (52 atoms, 36 k-points) on 16 vCPUs, summing to 27 min.", "r²SCAN single point, 7 runs (52 atoms, 36 k-points): 4 s each on one H100 GPU, summing to 27 s.", "r²SCAN DFPT permittivity and Born charges with their ground state (26 atoms, 45 k-points, further k-points of its own for the field's response): 22 s on 16 vCPUs (AMD EPYC).", "phonopy, phonon spectrum and thermal properties from given force constants (26 atoms): 6 s on 4 vCPUs (AMD EPYC).", "phonopy, phonon density of states from given force constants (26 atoms): 4 s on 4 vCPUs (AMD EPYC).", "phonopy, phonon dispersion from given force constants (26 atoms): 2 s on 4 vCPUs (AMD EPYC).", "Together these used 15 vCPU-hours and 27 s of an H100."]}}